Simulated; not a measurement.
{"formula": "LiEu4B3N6", "space_group": "Im-3m", "property": "electric field gradients and quadrupole couplings", "method": {"name": "r²SCAN", "program": "dft", "known_error": "In our tests on 74 crystals, none a known magnet or with a U, 83 quadrupole couplings lay typically 10% from the measured ones, but small ones can be far off, and in four salts with nearly degenerate d orbitals Fe's Mössbauer splittings were mostly 1.6 to 3 times too large."}, "notes": ["The gradients are for atoms at rest. Vzz is the tensor's principal value of largest size. A coupling is the size of eQVzz/h, for the isotope's tabulated quadrupole moment Q (Stone, IAEA, INDC(NDS)-0833, 2021).", "Spin–orbit coupling is left out, which can move the gradients at and beside Eu. In our tests it moved some heavy elements' by next to nothing, and Bi's in Bi₂Se₃ by over half.", "We haven't compared a gradient at Eu with measurement, so the known error doesn't cover it.", "The gradients are those of the magnetic state, whose order, uneven filling of the orbitals or slight distortion can give a site a gradient or an asymmetry that the structure's symmetry forbids. Where it makes a site's atoms differ, the largest is given. An NQR line leaves out the hyperfine field of that order, which would split it.", "The remaining notes are on the crystal's structure and ground state.", "r²SCAN can make the volume of a compound of divalent Eu 5% too small.", "r²SCAN can choose the wrong magnetic order in a metal."], "caution": "Some of these results are doubtful; see the notes after them.", "structure": {"cell": {"a": 7.323}, "sites": [["Li", "2a", 0, 0, 0], ["Eu", "8c", 0.25, 0.25, 0.25], ["B", "6b", 0, 0.5, 0.5], ["N", "12e", 0.3163, 0, 0]], "relaxed_in": "r²SCAN", "starting_structure": "a measured one from the Crystallography Open Database"}, "values": {"sites": {"Li": {"Vzz_1e21_V_per_m2": 0.0}, "Eu": {"Vzz_1e21_V_per_m2": -18.1, "asymmetry": 0.0, "isotope": "151Eu", "quadrupole_coupling_size_MHz": 394, "highest_NQR_line_MHz": 118}, "B": {"Vzz_1e21_V_per_m2": -3.39, "asymmetry": 0.0, "Vzz_axis": "along ⟨100⟩ (towards a neighbouring N)", "isotope": "11B", "quadrupole_coupling_size_MHz": 3.33, "highest_NQR_line_MHz": 1.67}, "N": {"Vzz_1e21_V_per_m2": -0.65, "asymmetry": 0.0, "isotope": "14N", "quadrupole_coupling_size_MHz": 0.323, "highest_NQR_line_MHz": 0.242}}}, "ground_state": {"method": "r²SCAN", "program": "dft", "energy_above_hull_meV_per_atom": 0, "magnetic_order": "ferromagnetic"}, "notes_on_the_results": {"notes": ["Among the atoms of B, Vzz lies along 3 different directions.", "By Löwdin's projections, B's p orbital along the axis of Vzz holds 0.81 electrons, and the two across it 0.68 each on average. These counts move charge from anions to cations, so they compare only between sites with like neighbours, and to about 0.03 electron. In our tests an imbalance of under 0.2 electron followed the gradient poorly.", "At Eu and N, a coarser mesh of k-points may change the gradient by up to a quarter, or by 0.04 × 10²¹ V/m² where it is small.", "The remaining notes are on the crystal's structure and ground state.", "r²SCAN puts europium's filled 4f states too high, which often closes a gap, and then makes its magnetic order unreliable. In that functional the crystal's electrons nearly fill whole bands, so the real one may well be a semiconductor."]}, "run_times": {"this_property": ["r²SCAN single point with electric field gradients (14 atoms, 10×10×10 k-mesh, spin-polarised): 22 s on 16 vCPUs (AMD EPYC).", "r²SCAN single point with electric field gradients (14 atoms, 8×8×8 k-mesh, spin-polarised): 46 s on 4 vCPUs (AMD EPYC).", "r²SCAN single point (14 atoms, 8×8×8 k-mesh, spin-polarised): 51 s on 4 vCPUs (AMD EPYC).", "Together these used 12 vCPU-minutes."]}}